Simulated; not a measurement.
{"formula": "Ca3Au3Ga", "space_group": "C2/m", "property": "Bader charges", "method": {"name": "r²SCAN, with Bader's analysis of the density", "program": "our DFT code", "known_error": "In our tests on over 100 crystals, our DFT code's and VASP's mean charges of an element differed by 0.01 e in the median, and by about 0.3 e at most, in perchlorates, where our DFT code's match a calculation with all the electrons."}, "notes": ["Sites are numbered by element in the order of the structure's list, and are given only where an element's atoms differ by 0.05 e or more.", "A Bader charge is not an oxidation state: in a salt it's usually smaller, and in an alloy it also counts how the atoms share the space.", "Our own script averages the atoms' charges, and gives any maximum of the density on a bond between two like atoms of a non-metal or metalloid to those atoms.", "Electrons between the atoms, as in an electride, count as an atom's unless the density has a maximum there.", "The values leave out spin–orbit coupling."], "caution": "The crystal's structure or ground state is in some doubt; see the notes after the results.", "values": {"mean_charges_e": {"Ca": 1.41, "Au": -1.42, "Ga": 0.03}, "charges_of_unlike_sites_e": {"Au1": -1.28, "Au2": -1.42, "Au3": -1.55}, "mean_basin_volumes_Å3": {"Ca": 14.8, "Au": 34.5, "Ga": 19.7}}, "structure": {"cell": {"a": 11.048, "b": 4.293, "c": 15.012, "beta": 109.81}, "sites": [["Ca", "4i", 0.0251, 0, 0.386], ["Ca", "4i", 0.1059, 0, 0.9218], ["Ca", "4i", 0.2436, 0, 0.2314], ["Au", "4i", 0.3621, 0, 0.4538], ["Au", "4i", 0.3844, 0, 0.9218], ["Au", "4i", 0.4699, 0, 0.7626], ["Ga", "4i", 0.2652, 0, 0.6015]], "relaxed_in": "r²SCAN", "starting_structure": "a calculated one from the Alexandria database"}, "ground_state": {"method": "r²SCAN", "program": "our DFT code", "energy_above_hull_meV_per_atom": 42, "magnetic_order": "none"}, "notes_on_the_results": {"notes": ["The remaining notes are on the crystal's structure and ground state.", "Another structure of this formula, one built by analogy with a form of Ca₃Au₃In, in space group Pnma, lies 9 meV per atom below the crystal."]}, "run_times": {"this_property": ["Our DFT code, r²SCAN single point with Bader charges (14 atoms, 288 k-points): 13 s on 16 vCPUs (AMD EPYC)."]}}